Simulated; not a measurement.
{"step": "CH3CH(CH3)NCHCH* → CH3CH(CH2)NCHCH* + H*", "face": "NiSi(010)", "about": "Part of a network of reactions for the thermal atomic layer deposition of NiSi on itself. The slab was cut from the crystal at rev-vdW-DF2's lattice (a = 5.156, b = 3.364, c = 5.600 Å), and is 6.7 Å thick, with its lowest 40% of atoms held and Ni and Si outermost. In rev-vdW-DF2 its surface energy is 16% above that of the lowest face that was tried, (111), at chemical potentials midway between those of the film's equilibria with its two neighbouring solids. In rev-vdW-DF2's tests of this slab with Cl, CO and an adatom, a finer k-mesh than the energies' moved an energy of adsorption by up to 0.01 eV (0.9%), a wider cell (where the site was the same) by 0.05 eV (3.9%), and more held layers by 0.03 eV (2.3%), where the percentages are of those energies' mean size. Large adsorbates in the wide cell also shift the top atoms sideways, by up to 0.5 Å, which those tests don't cover. ", "method": "Plane-wave PAW DFT in our DFT code. rev-vdW-DF2 made the structures and vibrations, from starts that learned potentials proposed, and r²SCAN+rVV10, optB88-vdW and RPBE are single points on those structures. optB88-vdW is close kin to rev-vdW-DF2, so their agreement shows little, and RPBE has no dispersion, so it binds large fragments too weakly. A star marks what is adsorbed. Each fragment is alone in its cell on a clean face, where a film that grows is crowded and rough. Energies are electronic, with no zero-point energy unless they say so. The slab is Ni40Si40, with its lowest 32 atoms held, in a cell of 1.16 nm² by 25 Å, with a dipole correction. Its k-mesh is 2×2 shifted for structures and 3×3 shifted for energies, which are extrapolated from a Gaussian smearing of 0.2 eV. Each energy had a search for lower electronic states. rev-vdW-DF2's also tested for a magnet, and the other methods have spin only where it found one. Wavenumbers are with the slab held still, so by the reduced mass the stretch of a bond to one of its atoms is too low, by up to about half where that atom is much the lighter. Reactants and products are each at their lowest found, and apart, from runs that aren't among those timed here. Atoms count as bonded within 1.22 times the sum of their covalent radii plus 0.1 Å, and hollows of different stacking aren't told apart.", "search": "The learned potential PET-MAD began 18 scans and 40 guesses with the bonds half made, and refined the lowest, which it also tried at 24 other places. Another learned potential climbed from 32 copies of the lowest tops. DFT tried 3 of the lowest paths, and a lower one may exist. Moves between sites and conformers are taken to be faster than the step. One calculator jumped between all these structures, which is the likely cause of any warning on its trajectory's energy.", "known_errors": ["Against 15 barriers of small molecules on Ru, Rh, Ir and NiAl, derived from measurements (three are those of functionals that match molecular beams, one of them RPBE), the mean absolute error was 0.41 eV (46% of the mean size) in rev-vdW-DF2, 0.50 (55%) in r²SCAN+rVV10, 0.35 (39%) in optB88-vdW and 0.16 (18%) in RPBE. On average rev-vdW-DF2 put the 7 from the gas 0.56 eV (77%) too low, the 5 splittings on the surface 0.29 eV (31%) too low and the 3 recombinations 0.28 eV (22%) too high. In rev-vdW-DF2, 29 differences between them of over 0.2 eV (0.87 on average) were 58% off, and 86% had the right sign. So rev-vdW-DF2 missed our pass mark (0.2 eV and 25%, with differences under 50% off and 85% right in sign). RPBE met it. Trends between faces are barely tested. No measured case had a halogen, a precursor or a large ligand, or was on Mo or a silicide.", "A random 162 steps were searched again on PET-MAD alone, about three times as hard and from another seed. In rev-vdW-DF2 its top was over 0.1 eV lower (about 14% of a typical barrier) in 24, and that much higher in 11. Only 10 of the lower ones were converged saddles that lead to the products, and those were at most 0.5 eV lower.", "As a test of the program alone, VASP made r²SCAN+rVV10 single points on the same structures for 1099 steps of smaller fragments without spin. Its barriers differed from our DFT code's by a mean 0.004 eV (0.6% of their mean size), and by at most 0.03."], "outcome": "The top is a saddle that was converged on DFT's forces, with a negative curvature along its mode. DFT relaxations from its two sides gave the structures before and after it. Those could stop at 0.05 eV/Å, so either may be a shelf and no true minimum.", "top_above_the_reactants_eV": {"rev-vdW-DF2": 1.0, "r²SCAN+rVV10": 1.0, "optB88-vdW": 1.09, "RPBE": 1.23, "range": "0.23 eV, 21% of their mean size (0.09 eV without RPBE)"}, "reaction_energy_eV": {"rev-vdW-DF2": -0.49, "r²SCAN+rVV10": -0.74, "optB88-vdW": -0.45, "RPBE": -0.23, "range": "0.51 eV, 107% of their mean size (0.29 eV without RPBE)", "signs": "agree"}, "rates": {"about": "By transition-state theory, at kT/h over the highest in free energy of the top and the two sides, with no tunnelling, diffusion or count of equivalent paths. Where two fragments meet, a constant is per site, and is to be multiplied by both coverages. The adsorbate's atoms vibrate harmonically on a rigid slab, with imaginary modes and those under 50 cm⁻¹ raised to that, which understates the entropy of what is loosely bound.", "°C": [200, 300, 400], "forward": {"rev-vdW-DF2_zero_point_change_to_the_top_eV": -0.15, "rev-vdW-DF2_prefactor_over_the_top_at_300_°C_per_s": "9.2e+11", "log10_rate_constant_per_s": {"rev-vdW-DF2": [2.9, 4.5, 5.6], "r²SCAN+rVV10": [2.9, 4.5, 5.6], "optB88-vdW": [1.9, 3.7, 4.9], "RPBE": [0.4, 2.4, 3.9], "range": [2.5, 2.1, 1.7], "range_without_RPBE": [1.0, 0.8, 0.7]}}, "backward": {"rev-vdW-DF2_zero_point_change_to_the_top_eV": -0.05, "rev-vdW-DF2_prefactor_over_the_top_at_300_°C_per_s": "1.9e+13", "log10_rate_constant_per_s": {"rev-vdW-DF2": [-2.1, 0.6, 2.5], "r²SCAN+rVV10": [-4.7, -1.5, 0.7], "optB88-vdW": [-2.7, 0.2, 2.1], "RPBE": [-1.8, 0.9, 2.8], "range": [2.9, 2.4, 2.1], "range_without_RPBE": [2.6, 2.1, 1.8]}}}, "in_rev-vdW-DF2": {"apart": {"CH3CH(CH3)NCHCH*": "C to 1 Ni and 1 Si; N to 1 Si", "CH3CH(CH2)NCHCH*": "C to 1 Ni and 1 Si; N to 1 Si; C to 1 Si", "H*": "H to 1 Si"}, "along_the_path": {"before": {"eV_against_the_top_on_the_structures_mesh": -0.84, "parting_C12–H15_Å": 1.12, "bonded": "C to 1 Ni and 1 Si; N to 1 Si"}, "top": {"eV_against_the_top_on_the_structures_mesh": 0.0, "parting_C12–H15_Å": 1.55, "bonded": "C to 1 Ni and 1 Si; N to 1 Si; C to 1 Ni; H to 1 Ni"}, "after": {"eV_against_the_top_on_the_structures_mesh": -0.14, "parting_C12–H15_Å": 2.06, "bonded": "C to 1 Ni and 1 Si; N to 1 Si; C to 1 Ni; H to 2 Ni"}}, "at_the_top": {"bonds_to_the_slab_Å": {"C1–Si(s)": [1.85], "C1–Ni(s)": [2.28], "N5–Si(s)": [1.81], "C12–Ni(s)": [2.16], "H15–Ni(s)": [1.54]}, "own_bonds_Å": {"C1–C3": 1.39, "C3–N5": 1.34, "N5–C6": 1.48, "C6–C8": 1.53, "C6–C12": 1.53}, "bader_charge_e": -1.49, "bader_charges_e": {"C1": -0.81, "C3": 0.49, "N5": -1.44, "C6": 0.35, "C8": 0.02, "C12": -0.17}, "work_function_eV": {"clean": 5.01, "with_it": 4.12}, "d_band_centre_of_the_bonded_atoms_when_clean_eV": -1.77, "largest_move_of_a_slab_atom_Å": 0.3, "wavenumbers_cm-1": "731i 70 112 142 179 199 222 320 331 361 420 445 471 567 574 670 747 785 847 918 936 1024 1025 1105 1129 1168 1221 1263 1295 1315 1340 1348 1386 1422 1427 1482 1709 2869 2899 2906 2970 2985 2990 3016 3042", "structure_Å": "C1 0.00 0.00 1.66; H2 0.70 -0.49 2.35; C3 -0.78 0.98 2.27; H4 -0.57 1.20 3.32; N5 -1.78 1.70 1.75; C6 -2.61 2.51 2.68; H7 -1.96 2.71 3.55; C8 -3.82 1.71 3.16; H9 -3.51 0.76 3.60; H10 -4.50 1.50 2.33; H11 -4.37 2.29 3.92; C12 -2.96 3.87 2.08; H13 -2.04 4.46 1.97; H14 -3.61 4.39 2.81; H15 -3.63 4.78 1.01; Si(s) -0.16 -0.77 -0.02; Ni(s) 1.35 0.93 0.07; Si(s) -2.34 1.81 0.03; Ni(s) -3.88 3.52 0.16"}}, "run_times": ["a search for a fragment's poses with the learned potential PET-MAD (95 atoms): 1,273 s on 16 vCPUs (Intel Xeon).", "a search for a step's saddles with the learned potential PET-MAD (95 atoms): 457 s on 16 vCPUs (AMD EPYC).", "rev-vdW-DF2 search for a saddle and its ends in our DFT code, with the learned potential PET-MAD choosing the steps (95 atoms): 1,398 s on 16 vCPUs (Intel Xeon).", "rev-vdW-DF2 relaxation of a slab in our DFT code (80 atoms): 40 s on 16 vCPUs (Intel Xeon).", "rev-vdW-DF2 single point on a slab in our DFT code, with a search for lower electronic states, 3 runs (80 to 95 atoms): 38 to 643 s each on 16 vCPUs (Intel Xeon).", "r²SCAN+rVV10 single point on a slab in our DFT code, with a search for lower electronic states, 2 runs (80 to 95 atoms): 201 to 477 s each on 16 vCPUs (AMD EPYC, Intel Xeon).", "optB88-vdW single point on a slab in our DFT code, with a search for lower electronic states, 2 runs (80 to 95 atoms): 35 to 124 s each on 16 vCPUs (AMD EPYC, Intel Xeon).", "RPBE single point on a slab in our DFT code, with a search for lower electronic states, 2 runs (80 to 95 atoms): 28 to 80 s each on 16 vCPUs (AMD EPYC, Intel Xeon).", "searches for saddles and their ends with a learned potential, and not DFT (95 atoms): 27 s on one shared H100.", "rev-vdW-DF2 force constants of an adsorbate by finite differences in our DFT code, 3 runs (95 atoms): 549 to 993 s each on 16 vCPUs (Intel Xeon)."]}